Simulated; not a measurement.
{"conductor": "TaN (rock salt)", "space_group": "Fm-3m (225)", "shape": "a free-standing (110) film", "atoms_in_the_bare_cut's_repeat": "Ta12N12", "nominal_thickness_nm_at_r²SCAN's_lattice": 1.87, "series": ["The (110) films of TaN (rock salt)", "Conductors' bare films of about 1.8 nm in thickness"], "about": "The ballistic conductance counts the channels that are open along the current, with the atoms at rest. It's the most that this perfect periodic structure could pass, with ideal contacts, and isn't a resistivity: a real line conducts far less once it's longer than a mean free path, and roughness can scatter its surface's states most.", "method": "Plane-wave PAW DFT in VASP, in r²SCAN, PBEsol and RPBE, at 450 eV, with the datasets N and Ta_pv, about 15 Å of vacuum and no dipole correction. The structure is r²SCAN's, and in PBEsol and RPBE it's scaled evenly to that method's own bulk volume, without being relaxed again. The self-consistent run, which gives the work function, has a Gaussian smearing of 0.06 eV, and k-points that span 60 Å or more. In its fixed potential we took the bands and their slopes at 330 k-points in r²SCAN. Our own script then continued each level linearly across its cell of that mesh, found the chemical potential at 300 K, and averaged the number of open channels over the electrons' energies. The bulk's values are calculated likewise, along the same direction. The nominal thickness is that of a layer that holds the conductor's atoms at the bulk's mean volume for an atom. The excess energy is at 0 K, over as much of the bulk crystal as its atoms make. 1 fΩ m² is 10⁻¹⁵ Ω m², and one quantum is 77.5 µS.", "structure_found_by": "It's a flat cut through the crystal. It keeps r²SCAN's bulk lattice along its plane, in the shortest repeat. PBEsol relaxed all its atoms, both as cut and from a shaken start with no symmetry. The shaken one ended 0.625 eV lower, and r²SCAN then relaxed that. Longer repeats and other packings weren't searched, so it needn't be the lowest form, and a real film might reconstruct or break up. r²SCAN's relaxation has 0.1 eV of smearing, and k-points that span 40 Å or more. With those it also tried a start with parallel moments and one with mixed signs. The cell is 0.109 eV lower with moments, so it was relaxed again with them, and the other methods start from those. Each method's final run also started from larger moments, whose state is taken, with no further relaxation, if it's over 3 meV lower. Another magnetic order may be lower still.", "tests": "Our sums gave free electrons' exact conductance within 1% in one, two and three dimensions, but they can miscount at a node or a small gap, usually upwards, unless the mesh there is very fine. Several metals' bulk conductances are within about 1% of those that a second code, our DFT code, gave by another method, and CoSi's and CuAl2's within 3%. A finer mesh moved most tested bulks' by at most about 1%. In seven films, of Cu, Ru, Mo, NiAl, MoP, CoSi and NbAs, a cutoff of 600 eV, 5 Å more vacuum, denser k-points or a finer mesh for the bands moved r²SCAN's conductance by at most 1.1%, its excess energy by 0.4% and its work function by 0.03 eV (0.7%). ", "lab_check": "The conductance hasn't been checked against measurements. The work functions missed our check, on 24 clean faces of ten elements, in films of 1.5 nm or more, against Derry, Kern and Worth's recommended values (as arXiv:1902.07811 quotes them). On average r²SCAN's were 0.28 eV (5.9%) off, PBEsol's 0.20 eV (4.2%) and RPBE's 0.41 eV (8.7%), mostly too low, where our mark was 5%. Their changes between faces were 38 to 43% off, against a mark of 35%, though about 89% had the right sign.", "doubts": ["Some of these results are doubtful; see the notes after them."], "results": {"r²SCAN": {"ballistic_conductance_along": {"[1-10]": {"in_quanta_of_2e2_over_h_per_nm_of_width": 12.1, "per_area_of_the_cross_section_per_fOhm_m2": 0.501, "the_bulk's_per_fOhm_m2": 1.65, "over_the_bulk's": 0.304, "quanta_with_the_chemical_potential_shifted_by_eV": {"-0.2": 12.3, "-0.1": 12.3, "+0.1": 12.7, "+0.2": 14.1}, "percent_in_the_up_spin": 51, "conductivity_over_the_bulk's_if_all_states_had_one_lifetime": 0.172}, "[001]": {"in_quanta_of_2e2_over_h_per_nm_of_width": 14.6, "per_area_of_the_cross_section_per_fOhm_m2": 0.606, "the_bulk's_per_fOhm_m2": 1.49, "over_the_bulk's": 0.408, "quanta_with_the_chemical_potential_shifted_by_eV": {"-0.2": 16.9, "-0.1": 15.8, "+0.1": 14.4, "+0.2": 13.5}, "percent_in_the_up_spin": 49, "conductivity_over_the_bulk's_if_all_states_had_one_lifetime": 0.196}}, "density_of_states_at_the_chemical_potential_per_eV_and_atom_of_the_conductor": 0.279, "the_bulk's_density_of_states": 0.388, "work_function_eV": 4.25, "excess_energy_eV_per_atom": 0.086, "excess_energy_per_nominal_surface_J_m2": 1.21, "moments_in_the_atoms'_spheres_muB": {"least": -0.01, "most": 0.32, "sum": 0.72}}, "PBEsol": {"lengths_scaled_by": 0.9947, "ballistic_conductance_along": {"[1-10]": {"in_quanta_of_2e2_over_h_per_nm_of_width": 13.8, "per_area_of_the_cross_section_per_fOhm_m2": 0.577, "the_bulk's_per_fOhm_m2": 1.67, "over_the_bulk's": 0.346, "quanta_with_the_chemical_potential_shifted_by_eV": {"-0.2": 12.9, "-0.1": 13.5, "+0.1": 14.7, "+0.2": 14.8}, "percent_in_the_up_spin": 55, "conductivity_over_the_bulk's_if_all_states_had_one_lifetime": 0.162}, "[001]": {"in_quanta_of_2e2_over_h_per_nm_of_width": 15.3, "per_area_of_the_cross_section_per_fOhm_m2": 0.639, "the_bulk's_per_fOhm_m2": 1.5, "over_the_bulk's": 0.426, "quanta_with_the_chemical_potential_shifted_by_eV": {"-0.2": 17.1, "-0.1": 15.9, "+0.1": 15.2, "+0.2": 14.3}, "percent_in_the_up_spin": 49, "conductivity_over_the_bulk's_if_all_states_had_one_lifetime": 0.191}}, "density_of_states_at_the_chemical_potential_per_eV_and_atom_of_the_conductor": 0.362, "the_bulk's_density_of_states": 0.391, "work_function_eV": 4.19, "excess_energy_eV_per_atom": 0.144, "excess_energy_per_nominal_surface_J_m2": 2.04, "moments_in_the_atoms'_spheres_muB": {"least": 0.0, "most": 0.21, "sum": 0.45}}, "RPBE": {"lengths_scaled_by": 1.0086, "ballistic_conductance_along": {"[1-10]": {"in_quanta_of_2e2_over_h_per_nm_of_width": 12.5, "per_area_of_the_cross_section_per_fOhm_m2": 0.513, "the_bulk's_per_fOhm_m2": 1.62, "over_the_bulk's": 0.318, "quanta_with_the_chemical_potential_shifted_by_eV": {"-0.2": 12.9, "-0.1": 13.4, "+0.1": 13.2, "+0.2": 14.3}, "percent_in_the_up_spin": 53, "conductivity_over_the_bulk's_if_all_states_had_one_lifetime": 0.164}, "[001]": {"in_quanta_of_2e2_over_h_per_nm_of_width": 15.0, "per_area_of_the_cross_section_per_fOhm_m2": 0.619, "the_bulk's_per_fOhm_m2": 1.45, "over_the_bulk's": 0.426, "quanta_with_the_chemical_potential_shifted_by_eV": {"-0.2": 17.1, "-0.1": 16.2, "+0.1": 14.8, "+0.2": 13.8}, "percent_in_the_up_spin": 49, "conductivity_over_the_bulk's_if_all_states_had_one_lifetime": 0.198}}, "density_of_states_at_the_chemical_potential_per_eV_and_atom_of_the_conductor": 0.345, "the_bulk's_density_of_states": 0.413, "work_function_eV": 4.06, "excess_energy_eV_per_atom": 0.089, "excess_energy_per_nominal_surface_J_m2": 1.23, "moments_in_the_atoms'_spheres_muB": {"least": -0.01, "most": 0.29, "sum": 0.65}}, "PBEsol+SOC": {"no_result": "It's magnetic in PBEsol, and we added spin–orbit coupling only where there are no moments."}}, "agreement_on_the_conductance_per_area": {"[1-10]": {"range_across_methods_as_percent_of_their_mean": 14, "it_is": "below the bulk's in every method"}, "[001]": {"range_across_methods_as_percent_of_their_mean": 5, "it_is": "below the bulk's in every method"}}, "inside_the_film": {"about": "In r²SCAN. The shares of the conductance along [1-10] weigh each state by its projections on the atoms' spheres, which favour d orbitals.", "layers": 12, "spacings_of_the_top_layers_in_the_bulk_and_here_A": [[1.556, 1.404], [1.556, 1.59], [1.556, 1.559]], "percent_of_the_conductance_by_layer_from_the_top": [["TaN", 11.4], ["TaN", 7.0], ["TaN", 7.2], ["TaN", 8.3], ["TaN", 8.0], ["TaN", 8.0], ["TaN", 8.0], ["TaN", 8.0], ["TaN", 8.4], ["TaN", 7.1], ["TaN", 7.0], ["TaN", 11.4]]}, "structure_in_r²SCAN": {"repeat_A": [[3.111, 0.0, 0.0], [0.0, 4.3996, 0.0]], "currents'_directions": {"[1-10]": [1.0, 0.0, 0.0], "[001]": [0.0, 1.0, 0.0]}, "atoms_A": [["N", 1.579, 0.136, 7.572], ["Ta", 1.552, 2.282, 7.686], ["N", -0.081, 2.554, 9.107], ["Ta", 0.043, 0.321, 8.96], ["N", 1.602, 0.071, 10.673], ["Ta", 1.419, 2.24, 10.575], ["N", -0.075, 2.485, 12.088], ["Ta", 0.069, 0.27, 12.273], ["N", 1.597, -0.054, 13.818], ["Ta", 1.524, 2.166, 13.624], ["N", 0.002, 2.385, 15.179], ["Ta", 0.037, 0.162, 15.394], ["N", 1.561, -0.165, 16.926], ["Ta", 1.59, 2.058, 16.71], ["N", 0.04, 2.275, 18.286], ["Ta", -0.025, 0.054, 18.484], ["N", 1.486, -0.266, 20.021], ["Ta", 1.623, 1.948, 19.829], ["N", 0.045, 2.144, 21.432], ["Ta", -0.132, -0.025, 21.536], ["N", 1.477, -0.342, 23.003], ["Ta", 1.597, 1.891, 23.145], ["N", 0.023, 2.073, 24.534], ["Ta", -0.005, -0.069, 24.421]], "their_moments_muB": [0.0, 0.31, 0.02, -0.01, 0.0, 0.01, 0.0, 0.0, 0.0, 0.01, 0.0, 0.0, 0.0, 0.0, 0.0, 0.01, 0.0, 0.0, 0.0, 0.01, 0.02, -0.01, 0.0, 0.31]}, "notes_on_the_results": {"doubts": ["In this crystal's thicker (110) films even the interior relaxes away from rock salt, by about 0.2 Å, to below the ideal crystal that is our reference. So the excess energy for each area keeps falling with thickness (in r²SCAN from 2.11 J/m² at 0.47 nm to 1.21 at 1.87 nm), and isn't a surface energy. Nor is the conductance over the bulk's only an effect of size.", "It has moments in r²SCAN, unlike the bulk in these runs. r²SCAN tends to overestimate a metal's moments, so they may be too large or spurious."]}, "run_times": ["r²SCAN relaxation of a bulk crystal, in VASP, 2 runs (2 atoms): 19 to 34 s each on 16 vCPUs (AMD EPYC, Intel Xeon).", "r²SCAN bands of a bulk crystal, in VASP (2 atoms): 285 s on 16 vCPUs (Intel Xeon).", "PBEsol relaxation of a bulk crystal, in VASP, 2 runs (2 atoms): 20 to 42 s each on 16 vCPUs (AMD EPYC, Intel Xeon).", "PBEsol bands of a bulk crystal, in VASP (2 atoms): 101 s on 16 vCPUs (Intel Xeon).", "RPBE relaxation of a bulk crystal, in VASP, 2 runs (2 atoms): 15 to 23 s each on 16 vCPUs (AMD EPYC).", "RPBE bands of a bulk crystal, in VASP (2 atoms): 81 s on 16 vCPUs (AMD EPYC).", "PBEsol bands with spin–orbit coupling of a bulk crystal, in VASP (2 atoms): 402 s on 16 vCPUs (Intel Xeon).", "PBEsol relaxation of a film, in VASP, 2 runs (24 atoms): 1,944 to 3,533 s each on 16 vCPUs (AMD EPYC, Intel Xeon).", "r²SCAN relaxation of a film, in VASP, 2 runs (24 atoms): 5,509 to 19,637 s each on 16 vCPUs (AMD EPYC, Intel Xeon).", "r²SCAN single point of a film, in VASP, 3 runs (24 atoms): 3,994 to 10,774 s each on 16 vCPUs (AMD EPYC, Intel Xeon).", "r²SCAN relaxation of a film, in VASP, which ended unfinished, 2 runs (24 atoms): 8,910 to 10,794 s each on 16 vCPUs (AMD EPYC, Intel Xeon).", "r²SCAN bands of a film, in VASP (24 atoms): 19,082 s on 16 vCPUs (AMD EPYC).", "r²SCAN single point of a bulk crystal, in VASP (2 atoms): 103 s on 16 vCPUs (AMD EPYC).", "PBEsol bands of a film, in VASP (24 atoms): 7,498 s on 16 vCPUs (Intel Xeon).", "PBEsol single point of a film, in VASP (24 atoms): 5,436 s on 16 vCPUs (AMD EPYC).", "PBEsol single point of a bulk crystal, in VASP (2 atoms): 28 s on 16 vCPUs (AMD EPYC).", "RPBE bands of a film, in VASP (24 atoms): 9,328 s on 16 vCPUs (AMD EPYC).", "RPBE single point of a film, in VASP (24 atoms): 4,039 s on 16 vCPUs (AMD EPYC).", "RPBE single point of a bulk crystal, in VASP (2 atoms): 48 s on 16 vCPUs (AMD EPYC)."]}